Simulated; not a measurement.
{"property": "core-level binding energies and their shifts (XPS)", "surface": "bare Ru(0001)", "species": "PhSH (benzenethiol), after a reaction on the surface. It is split into C6H5S (bonded to the surface's Ru) and H (bonded to the surface's Ru). Within the adsorbate 1 S–H bond opened.", "structure_from": "r²SCAN+rVV10 in our DFT code relaxed it, after a search with a learned potential. That search was for the whole adsorbate and met this product on the way, so other products may lie lower, and the barrier to it wasn't calculated. In that functional it lies at -5.08 eV from the clean slab and the free adsorbate.", "series": ["Core levels of the products of the adsorption of H2S and the thiols, RSH, on bare Ru(0001), changing the group R", "Core levels of the products of the adsorption of substituted benzenes on bare Ru(0001), changing the substituent", "Core levels of the products of the adsorption of PhSH on the close-packed faces of bare metals, changing the metal", "Core levels of the products of the adsorption of PhSH on the metals, nitrides and oxides that meet in selective deposition, changing the surface", "Core levels of the products of the adsorption of PhSH on Ru(0001), changing how the surface is ended"], "slab": "The slab was cut from the bulk crystal, with 4 atomic layers. The lowest 2 are held at the bulk's places. Here its cell has 64 Ru, S, 6 C and 6 H in all, on 1.01 nm², which makes 0.99 of the added species per nm².", "definition": "A binding energy is the energy that takes one electron out of that atom's core shell, with the other electrons relaxed and the nuclei held, as in the main line of an X-ray photoelectron spectrum (XPS). It counts from the Fermi level. For a shift from a gas, the clean face's work function is added. A shift is this line less the other, so that a positive one is a higher binding energy. Its initial-state part is the change in the depth of the shell's Kohn–Sham level without a hole, and its final-state part is the rest, which is negative where the hole is better screened. Satellites, multiplets and vibrations are left out.", "method": "Plane-wave PAW DFT in VASP 6.6.1, in r²SCAN, RPBE and PBEsol, all on that one structure, with a cutoff of 450 eV, real-space projectors, Gaussian smearing of 0.15 eV, a shifted 3×3 mesh, and the Coulomb kernel cut off across the vacuum. The PAW files are Ru, S_GW, C and H. Each energy is the difference of two self-consistent total energies, with and without the hole (ΔSCF). The hole is spherical and has no spin, and the rest of the core is frozen. The runs have no spin. The electron goes to the Fermi level. Our own classical correction, for a charge and its mirror image with the calculated dipole, takes out the repulsion of the hole's periodic images. Charges are Bader's, from critic2, and count the hole's own. They're only a rough guide to a shift, since a hole makes its atom's basin swell, and the border between two atoms of one element moves easily. So a species' gain of Bader electrons overstates what the hole draws from the slab, most of all where its atom is bonded to the surface. A bond here is a distance within about 0.4 Å of the sum of two covalent radii.", "scale": "The calculation gives only differences, so each functional is made to match one measured line of each element, which no shift depends on: S 2p3/2 at 170.2 eV in H2S gas (as given by Jolly, 1980); C 1s at 290.84 eV in CH4 gas (as given by Wang and Chong, 2025); Ru 3d5/2 at 280 eV from the Fermi level in ruthenium (as given by the X-Ray Data Booklet).", "known_errors": "Our lab check was on faces of metals, clean and with atoms or small molecules. r²SCAN missed 19 measured shifts of the substrate's own top atoms by 0.07 eV on average, or 20% of their mean size (RPBE by 0.06 eV and PBEsol by 0.06 eV), and by 0.1 at most, and had the right sign in 15 of the 15 of 0.2 eV or more. It missed 34 binding energies by 0.20 eV on average, or 0.05% (RPBE by 0.26 eV and PBEsol by 0.27 eV), and by 0.7 at most. In a change of those from one species or surface to another it missed by 0.29 eV, or 23% of the changes' mean size. That met our own marks. It had no case like this one, with such a species on this sort of substrate, so these values' errors may be larger. On the molecules by which we chose the PAW files, r²SCAN's shifts differed on average from those of all-electron PySCF, whose whole core relaxes, by 0.29 eV for S (6%; 6 molecules; 0.05 eV in the final-state part alone), 0.05 eV for C (1%; 10 molecules; 0.03 eV in the final-state part alone) and 0.34 eV for Ru (5%; 3 molecules; 0.07 eV in the final-state part alone). In tests on Al, Cu or Ru, a line moved by 0.02 eV on average and 0.07 at most with the holes twice as far apart, at the same coverage (6 holes, in PBEsol); by 0.01 eV on average and 0.02 at most with a finer k-mesh (6 holes, in PBEsol); by 0.04 eV on average and 0.14 at most with a cutoff of 600 eV and exact projectors (6 holes, in r²SCAN). At the top of a tall species the holes' distance moved one by 0.11 eV. No thicker slab of a metal was tested. No shift of a surface species from a free molecule was checked against measurements, and such a one also has the error of the face's vacuum level. The lines are for this coverage, and include the field of the species in the other cells. In three PBEsol tests outside metals, a quarter of the coverage moved a line by 0.14 to 0.37 eV, or 14 to 27% of the species' change to the vacuum level. A line also depends on its structure: bonds 0.02 Å shorter moved one molecule's Hf 4f by 0.22 eV.", "not_calculated": "The lines of 1 further sort of atom in or beside the species.", "substrate": {"about": "Its own lines are of a hole in a supercell of 96 atoms of the bulk crystal, at the slab's calculated lattice. The scales' crystals have lattices of their own, so even a pure metal's line can differ a little from the one that sets its scale.", "binding_energy_eV": {"Ru 3d5/2": {"r²SCAN": 279.99, "RPBE": 280.0, "PBEsol": 279.99}}, "clean_face's_work_function_eV": {"r²SCAN": 5.05, "RPBE": 4.87, "PBEsol": 5.17}, "work_function_with_the_species_in_r²SCAN_eV": 4.19}, "lines": [{"line": "S 2p3/2", "atom": "S1", "which_is": "S in C6H5S, bonded to C, and to 2 Ru of the surface", "atoms_like_it_with_itself": 1, "bond_lengths_ang": {"C": [1.82], "surface Ru": [2.38, 2.41]}, "height_over_the_clean_face's_outermost_heavy_atom_ang": 2.0, "binding_energy_eV": {"r²SCAN": 162.4, "RPBE": 162.45, "PBEsol": 162.53}, "shifts": [{"from": "free PhSH's S bonded to H and C", "eV": {"r²SCAN": -1.96, "RPBE": -2.03, "PBEsol": -1.74}, "initial-state_part_in_r²SCAN_eV": 1.41, "final-state_part_in_r²SCAN_eV": -3.37}], "in_r²SCAN": {"bader_charge_without_and_with_the_hole_e": [-0.18, -0.23], "species'_gain_of_bader_electrons_with_the_hole": 0.88, "correction_for_the_hole's_images_already_included_eV": 0.0}}, {"line": "C 1s", "atom": "C2", "which_is": "C in C6H5S, bonded to H and 2 C, and to Ru of the surface", "atoms_like_it_with_itself": 2, "bond_lengths_ang": {"H": [1.08], "C": [1.44, 1.44], "surface Ru": [2.18]}, "height_over_the_clean_face's_outermost_heavy_atom_ang": 2.2, "binding_energy_eV": {"r²SCAN": 284.2, "RPBE": 284.2, "PBEsol": 284.29}, "shifts": [{"from": "free PhSH's C bonded to H and 2 C (the mean of 2 such atoms, at 290.37 eV in r²SCAN)", "eV": {"r²SCAN": -1.12, "RPBE": -1.18, "PBEsol": -0.97}, "initial-state_part_in_r²SCAN_eV": 1.59, "final-state_part_in_r²SCAN_eV": -2.71}], "in_r²SCAN": {"bader_charge_without_and_with_the_hole_e": [-0.14, -1.23], "species'_gain_of_bader_electrons_with_the_hole": 0.87, "range_of_the_like_atoms'_initial-state_shifts_from_this_one_eV": [0.0, 0.06], "correction_for_the_hole's_images_already_included_eV": -0.01}}, {"line": "C 1s", "atom": "C3", "which_is": "C in C6H5S, bonded to H and 2 C, and to Ru of the surface", "atoms_like_it_with_itself": 2, "bond_lengths_ang": {"H": [1.09], "C": [1.43, 1.44], "surface Ru": [2.55]}, "height_over_the_clean_face's_outermost_heavy_atom_ang": 2.2, "binding_energy_eV": {"r²SCAN": 284.5, "RPBE": 284.48, "PBEsol": 284.59}, "shifts": [{"from": "free PhSH's C bonded to H and 2 C (the one at 290.09 eV in r²SCAN, 1.39 and 1.39 Å from its heavy neighbours)", "eV": {"r²SCAN": -0.54, "RPBE": -0.64, "PBEsol": -0.4}, "initial-state_part_in_r²SCAN_eV": 2.3, "final-state_part_in_r²SCAN_eV": -2.84}], "in_r²SCAN": {"bader_charge_without_and_with_the_hole_e": [-0.15, -1.22], "species'_gain_of_bader_electrons_with_the_hole": 0.86, "range_of_the_like_atoms'_initial-state_shifts_from_this_one_eV": [0.0, 0.19], "correction_for_the_hole's_images_already_included_eV": 0.0}}, {"line": "C 1s", "atom": "C4", "which_is": "C in C6H5S, bonded to 2 C and S, and to Ru of the surface", "atoms_like_it_with_itself": 1, "bond_lengths_ang": {"C": [1.44, 1.44], "S": [1.82], "surface Ru": [2.1]}, "height_over_the_clean_face's_outermost_heavy_atom_ang": 2.0, "binding_energy_eV": {"r²SCAN": 284.67, "RPBE": 284.66, "PBEsol": 284.8}, "shifts": [{"from": "free PhSH's C bonded to 2 C and S", "eV": {"r²SCAN": -1.43, "RPBE": -1.49, "PBEsol": -1.27}, "initial-state_part_in_r²SCAN_eV": 1.43, "final-state_part_in_r²SCAN_eV": -2.86}], "in_r²SCAN": {"bader_charge_without_and_with_the_hole_e": [-0.23, -1.19], "species'_gain_of_bader_electrons_with_the_hole": 0.93, "correction_for_the_hole's_images_already_included_eV": 0.0}}, {"line": "C 1s", "atom": "C5", "which_is": "C in C6H5S, bonded to H and 2 C", "atoms_like_it_with_itself": 1, "bond_lengths_ang": {"H": [1.09], "C": [1.44, 1.44]}, "height_over_the_clean_face's_outermost_heavy_atom_ang": 2.1, "binding_energy_eV": {"r²SCAN": 284.5, "RPBE": 284.49, "PBEsol": 284.61}, "shifts": [{"from": "free PhSH's C bonded to H and 2 C (the mean of 2 such atoms, at 290.26 eV in r²SCAN)", "eV": {"r²SCAN": -0.71, "RPBE": -0.8, "PBEsol": -0.56}, "initial-state_part_in_r²SCAN_eV": 2.21, "final-state_part_in_r²SCAN_eV": -2.92}], "in_r²SCAN": {"bader_charge_without_and_with_the_hole_e": [-0.13, -1.2], "species'_gain_of_bader_electrons_with_the_hole": 0.87, "correction_for_the_hole's_images_already_included_eV": 0.0}}, {"line": "Ru 3d5/2", "atom": "Ru6", "which_is": "surface Ru bonded to H and 9 Ru, and to S of the species", "atoms_like_it_with_itself": 1, "bond_lengths_ang": {"H": [1.87], "Ru": "2.62 to 2.79", "species S": [2.41]}, "height_over_the_clean_face's_outermost_heavy_atom_ang": 0.1, "binding_energy_eV": {"r²SCAN": 279.77, "RPBE": 279.79, "PBEsol": 279.8}, "shifts": [{"from": "the substrate's own line", "eV": {"r²SCAN": -0.22, "RPBE": -0.2, "PBEsol": -0.2}, "initial-state_part_in_r²SCAN_eV": -0.19, "final-state_part_in_r²SCAN_eV": -0.03}], "in_r²SCAN": {"bader_charge_without_and_with_the_hole_e": [0.11, -0.19], "correction_for_the_hole's_images_already_included_eV": 0.0}}, {"line": "Ru 3d5/2", "atom": "Ru7", "which_is": "surface Ru bonded to H and 9 Ru", "atoms_like_it_with_itself": 2, "bond_lengths_ang": {"H": [1.92], "Ru": "2.55 to 2.79"}, "height_over_the_clean_face's_outermost_heavy_atom_ang": 0.0, "binding_energy_eV": {"r²SCAN": 279.57, "RPBE": 279.6, "PBEsol": 279.61}, "shifts": [{"from": "the substrate's own line", "eV": {"r²SCAN": -0.42, "RPBE": -0.4, "PBEsol": -0.38}, "initial-state_part_in_r²SCAN_eV": -0.33, "final-state_part_in_r²SCAN_eV": -0.09}], "in_r²SCAN": {"bader_charge_without_and_with_the_hole_e": [0.06, -0.22], "range_of_the_like_atoms'_initial-state_shifts_from_this_one_eV": [0.0, 0.09], "correction_for_the_hole's_images_already_included_eV": 0.0}}, {"line": "Ru 3d5/2", "atom": "Ru8", "which_is": "surface Ru bonded to 9 Ru, and to 2 C of the species", "atoms_like_it_with_itself": 1, "bond_lengths_ang": {"Ru": "2.59 to 2.76", "species C": [2.17, 2.55]}, "height_over_the_clean_face's_outermost_heavy_atom_ang": 0.0, "binding_energy_eV": {"r²SCAN": 279.74, "RPBE": 279.76, "PBEsol": 279.78}, "shifts": [{"from": "the substrate's own line", "eV": {"r²SCAN": -0.26, "RPBE": -0.23, "PBEsol": -0.22}, "initial-state_part_in_r²SCAN_eV": -0.25, "final-state_part_in_r²SCAN_eV": -0.01}], "in_r²SCAN": {"bader_charge_without_and_with_the_hole_e": [0.1, -0.2], "correction_for_the_hole's_images_already_included_eV": 0.0}}, {"line": "Ru 3d5/2", "atom": "Ru9", "which_is": "surface Ru bonded to 9 Ru, and to S of the species", "atoms_like_it_with_itself": 1, "bond_lengths_ang": {"Ru": "2.59 to 2.75", "species S": [2.38]}, "height_over_the_clean_face's_outermost_heavy_atom_ang": 0.0, "binding_energy_eV": {"r²SCAN": 279.76, "RPBE": 279.77, "PBEsol": 279.78}, "shifts": [{"from": "the substrate's own line", "eV": {"r²SCAN": -0.23, "RPBE": -0.22, "PBEsol": -0.21}, "initial-state_part_in_r²SCAN_eV": -0.22, "final-state_part_in_r²SCAN_eV": -0.01}], "in_r²SCAN": {"bader_charge_without_and_with_the_hole_e": [0.04, -0.25], "correction_for_the_hole's_images_already_included_eV": 0.0}}], "agreement_of_the_functionals": {"shifts_whose_sign_they_agree_on": 9, "shifts_whose_sign_they_disagree_on": 0, "their_mean_span": "0.15 eV, or 19% of the shifts' mean size"}, "clean_face's_top_atoms'_binding_energies_in_r²SCAN_eV": ["Ru bonded to 9 Ru, 0.0 Å deep: 279.65", "Ru bonded to 12 Ru, 2.0 Å deep: 280.16"], "structure": {"about": "In Å, with z along the outward normal. The atoms with lines are numbered, and the rest of the species and the slab's nearest atoms follow.", "cell_ang": [[10.788, 0.0, 0.0], [-5.394, 9.343, 0.0], [0.0, 0.0, 19.0]], "atoms": ["S1 0.00 0.00 0.00", "C2 1.26 -3.99 0.19", "C3 0.00 -4.69 0.17", "C4 0.02 -1.82 0.03", "C5 1.25 -2.56 0.07", "Ru6 1.39 0.49 -1.91", "Ru7 2.84 -1.88 -1.99", "Ru8 -1.30 -4.24 -1.97", "Ru9 -1.24 0.49 -1.97", "C -1.24 -3.98 0.18", "C -1.22 -2.55 0.00", "H 2.17 -2.02 0.33", "H 2.12 -4.48 0.63", "H 0.00 -5.74 0.47", "H -2.12 -4.45 0.61", "H -2.14 -1.99 0.22", "H 2.83 -0.25 -0.97", "Ru 0.08 -1.88 -2.07", "Ru 1.46 -4.23 -1.97", "Ru -2.66 -1.88 -2.01", "Ru 4.12 -1.10 -4.05", "Ru 0.08 1.23 -4.07", "Ru 2.78 -3.44 -4.06", "Ru -2.61 -3.44 -4.06", "Ru -1.27 -5.78 -4.07", "Ru -2.62 1.24 -4.07", "Ru 1.45 -1.10 -4.08", "Ru 0.08 -6.59 -2.02", "Ru -1.28 -1.09 -4.09", "Ru 5.48 -1.89 -2.02", "Ru 0.08 -3.46 -4.10", "Ru -2.60 2.78 -2.02", "Ru 2.78 1.24 -4.06", "Ru 2.75 2.78 -2.02", "Ru 0.09 2.83 -2.01", "Ru 4.15 -4.22 -2.03", "Ru -4.00 -4.23 -2.03", "Ru 4.16 0.47 -2.01", "Ru -3.98 0.45 -2.03"]}, "run_times": ["the ground state of a slab in VASP, in PBEsol and then RPBE and then r²SCAN (77 atoms): 1,085 s on 16 vCPUs (AMD EPYC).", "a core hole of a slab in VASP, in PBEsol and then RPBE and then r²SCAN, 9 runs (77 atoms): 938 to 1,929 s each on 16 vCPUs (AMD EPYC, Intel Xeon)."]}